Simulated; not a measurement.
{"formula": "MnFe(BO3)2", "space_group": "P-1", "property": "effective masses", "method": {"name": "r²SCAN+U without spin–orbit coupling or phonons, as the bare bands' conductivity masses, averaged over each edge's carriers at 300 K", "program": "The DFT code and BoltzTraP2 26.3.1", "known_error": "We have no test on magnets, whose masses depend strongly on the functional and the U."}, "notes": ["A carrier's mass is the harmonic mean over directions.", "The distance to the next band is the least at one k-point, among the states within 0.1 eV of the edge.", "A density-of-states mass is that of one band with both spins which would hold as many carriers.", "The moments are held in their order, which a real crystal may have lost at 300 K. Another order, even of nearly the same energy, can halve or double a heavy mass.", "These masses can depend strongly on the U, and with the same U two codes differed by a quarter in one of our tests. Real carriers in such a crystal may hop as small polarons, which are left out.", "Coordinates of k are in the reciprocal axes of the conventional cell.", "The remaining notes are on the crystal's structure and ground state.", "In our tests on oxides, the gap in r²SCAN with a U missed measured ones by 0.5 eV on average, and was about as often too wide as too narrow.", "r²SCAN+U can choose the wrong magnetic order, or give one to a crystal that really has none.", "With a U, an order of the d orbitals can distort a crystal far more than it really does."], "caution": "Some of these results are doubtful; see the notes after them.", "values": {"electron_mass_mₑ": 1.1, "electron_masses_by_direction_mₑ": {"at 6° from [01−1]": 0.73, "at 10° from [111]": 0.86, "at 20° from the normal to the bc plane": 6.8}, "electron_density_of_states_mass_mₑ": 1.0, "effective_density_of_conduction_states_at_300_K_per_cm3": 2.5e+19, "conduction_bottom_at": "zone-boundary point k = (0.5, 0, 0)", "distance_to_the_next_conduction_band_of_its_spin_eV": 1.12, "distance_to_the_conduction_bottom_of_the_other_spin_eV": 2.63, "hole_mass_mₑ": 1.2, "hole_masses_by_direction_mₑ": {"at 28° from the normal to the ac plane": 0.68, "at 14° from [110]": 1.8, "at 9° from c": 2.7}, "hole_density_of_states_mass_mₑ": 0.92, "effective_density_of_valence_states_at_300_K_per_cm3": 2.2e+19, "valence_top_at": "zone-boundary point k = (0, 0.5, 0)", "distance_to_the_next_valence_band_of_its_spin_eV": 0.75, "distance_to_the_valence_top_of_the_other_spin_eV": 0.56}, "structure": {"cell": {"a": 4.577, "b": 4.613, "c": 5.45, "alpha": 89.64, "beta": 66.17, "gamma": 61.84}, "sites": [["Mn", "1a", 0, 0, 0], ["Fe", "1g", 0, 0.5, 0.5], ["B", "2i", 0.488, 0.7596, 0.2478], ["O", "2i", 0.1981, 0.0521, 0.2423], ["O", "2i", 0.2102, 0.236, 0.7552], ["O", "2i", 0.4762, 0.471, 0.2603]], "relaxed_in": "r²SCAN+U (U = 1.7 eV on Mn and 2.5 eV on Fe)", "starting_structure": "a calculated one from the Open Quantum Materials Database"}, "ground_state": {"method": "r²SCAN+U", "program": "dft", "energy_above_hull_meV_per_atom": 10, "magnetic_order": "ferrimagnetic"}, "notes_on_the_results": {"notes": ["The gap of these bands, 0.72 eV, is well under HSE06's, 2.02, but HSE06 can overstate the gaps of such compounds, so either may be the nearer.", "The remaining notes are on the crystal's structure and ground state.", "The crystal's relaxation began in space group R-3 with 10 atoms in the primitive cell, and didn't keep that symmetry."]}, "run_times": {"this_property": ["r²SCAN+U single point with band energies, 5 runs (10 atoms, 432 k-points, spin-polarised): from 14 s (bands at 320 k-points) to 27 s (bands at 325 k-points) on 16 vCPUs (AMD EPYC), summing to 1.7 min.", "BoltzTraP2, band interpolation and Boltzmann transport (10 atoms, 2 bands, 708 irreducible k-points): 26 s on 4 vCPUs (AMD EPYC).", "Together these used 29 vCPU-minutes."]}}